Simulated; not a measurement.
{"formula": "Ti2Zn2Al7", "space_group": "C2/m", "property": "plasma frequency and Fermi velocity", "method": {"name": "r²SCAN", "program": "The DFT code and BoltzTraP2 26.3.1", "known_error": "In our tests on 28 metals, its plasma frequencies missed the measured ones by 13% in the median and were mostly too high, most of all in the magnets Fe and FeSn, at 1.7 and 2.6 times the measured."}, "notes": ["BoltzTraP2 interpolated the bands from 865 irreducible k-points. The sums over the Fermi surface are at 300 K, without spin–orbit coupling. The plasma frequency is Drude's, unscreened. All electrons are taken to have one mean free path λ, which isn't calculated. Correlations that make electrons heavier are left out."], "structure": {"cell": {"a": 6.769, "b": 8.51, "c": 6.497, "beta": 107.57}, "sites": [["Ti", "4i", 0.4063, 0, 0.6803], ["Zn", "4g", 0, 0.2815, 0], ["Al", "2c", 0, 0, 0.5], ["Al", "4i", 0.1956, 0, 0.9776], ["Al", "8j", 0.1953, 0.2873, 0.6691]], "relaxed_in": "r²SCAN", "starting_structure": "a calculated one from the Alexandria database"}, "values": {"plasma_frequency_eV": 4.23, "rms_fermi_velocity_1e5_m_per_s": 5.78, "resistivity_times_mean_free_path_1e-16_ohm_m2": 17.5, "lowest_plasma_frequency_eV": 2.99, "highest_plasma_frequency_eV": 4.81, "resistivity_times_mean_free_path_along_best_axis_1e-16_ohm_m2": 12.8, "resistivity_times_mean_free_path_along_worst_axis_1e-16_ohm_m2": 36.1}, "ground_state": {"method": "r²SCAN", "program": "dft", "energy_above_hull_meV_per_atom": 101, "magnetic_order": "none"}, "notes_on_the_results": {"notes": ["The plasma frequency is 4.81 eV along b, 4.64 at 6° from a and 2.99 at 6° from the normal to the ab plane, with a root mean square of 4.23. On their own k-mesh, these sums have 0.33 states per eV and atom at the Fermi level.", "The resistivity times λ is 12.8 × 10⁻¹⁶ Ω m² along b, 15.4 at 8° from a and 36.1 at 8° from the normal to the ab plane, with a harmonic mean of 17.5."]}, "run_times": {"this_property": ["r²SCAN single point with band energies, 5 runs (11 atoms, 245 k-points): from 7 s (bands at 130 k-points) to 26 s (bands at 320 k-points) on 16 vCPUs, summing to 70 s.", "BoltzTraP2, band interpolation and Boltzmann transport, 3 runs (11 atoms): from 7 s (6 bands, 130 irreducible k-points) to 10 s (7 bands, 865 irreducible k-points) on 4 vCPUs (AMD EPYC), summing to 27 s.", "Together these used 20 vCPU-minutes."]}}